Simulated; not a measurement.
{"formula": "HgF2", "space_group": "Fm-3m", "property": "an error bar on a formation energy", "method": {"name": "BEEF-vdW's ensemble, starting from the crystal as relaxed in r²SCAN", "program": "VASP 6.6.1", "settings": {"compare": "elements"}, "run_in": "BEEF-vdW", "as_run": ["Energies in BEEF-vdW, by VASP. Each spread is one standard deviation over its ensemble of functionals, with the structures and densities held.", "The crystal was relaxed again in BEEF-vdW, and its volume grew by 8.4%."], "by_quantity": ["formation energy: BEEF-vdW, with its ensemble's spread"], "in_general": "The crystal, its elements and competing phases are relaxed in BEEF-vdW, which has an ensemble of variants (Wellendorff et al., 2012). All variants are GGAs with the same dispersion, so their spread misses shared errors. Of our 124 nonmagnetic compounds, 65% had a measured enthalpy within one spread. BEEF-vdW's formation enthalpies averaged 0.18 eV per atom too shallow for insulators, 0.12 for carbides, nitrides and borides, and about right for intermetallics. VASP gives the energies, their parts, forces and stresses, and ASE makes the ensemble's members from the parts. Our own scripts step the structures to their minima, take differences between phases, and work out the members' spread and shares."}, "notes": ["Energies in BEEF-vdW, by VASP. Each spread is one standard deviation over its ensemble of functionals, with the structures and densities held.", "It wasn't set against any competing phase."], "caution": "Some of these results are doubtful; see the notes after them.", "structure": {"cell": {"a": 5.547}, "sites": [["Hg", "4a", 0, 0, 0], ["F", "8c", 0.25, 0.25, 0.25]], "relaxed_in": "r²SCAN", "starting_structure": "a measured one from the Crystallography Open Database"}, "values": {"formation_energy_in_BEEF-vdW_in_eV_per_atom": "-1.436 (relaxed again to a volume 8% larger than its ground state's)", "spread_of_the_formation_energy_over_BEEF-vdW's_ensemble_in_eV_per_atom": "0.241 (relaxed again to a volume 8% larger than its ground state's)"}, "notes_on_the_results": {"notes": ["The crystal was relaxed again in BEEF-vdW, and its volume grew by 8.4%.", "Formation energy: −1.436 eV per atom, with a spread of 0.241, from fcc Hg (space group Fm-3m, not its usual form; BEEF-vdW hardly binds mercury, so this is a much expanded insulator, and not the metal) and F₂ molecules.", "In BEEF-vdW the crystal relaxed again to a volume 8% larger than its ground state's. So a difference from a value for the ground state's structure may be partly the structure's."], "on_the_method": {"uncertainty_of_the_calculation": {"formation energy": "0.24 eV per atom"}}}, "run_times": {"this_calculation": ["VASP, BEEF-vdW single point (3 atoms, 5×5×5 k-mesh, light settings): 9 s on 16 vCPUs (Intel Xeon).", "The learned potential PET-OMat, finite-difference Hessian to precondition DFT's relaxation, 2 runs (3 atoms): 8 to 11 s each on 4 vCPUs (Intel Xeon).", "VASP, BEEF-vdW relaxation, 2 runs (3 atoms): 31 s (432 k-points, 3 steps) and 48 s (5×5×5 k-mesh, 5 steps) on 16 vCPUs.", "VASP, BEEF-vdW single point with its error ensemble, 3 runs: from 13 s (1 atom, 7×7×7 k-mesh) to 3.0 min (2 atoms, 1 k-point) on 16 vCPUs (Intel Xeon), summing to 3.5 min.", "Together these used 80 vCPU-minutes."]}}